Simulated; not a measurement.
{"formula": "InVF6", "space_group": "Fm-3m", "property": "relaxed structure and formation energy", "method": {"name": "r²SCAN+U (U = 1 eV on V)", "program": "dft", "known_error": "On oxides and halides with a U in our tests, it missed measured formation enthalpies by 0.03 eV per atom and volumes by 1% on average. Its competing phases and elements may have used one too. Put on one zero, their energies agreed within 0.13 meV per atom in nine of ten, but about one magnetic run in fifty ended in another state."}, "notes": ["A learned potential took the relaxation's first steps, and DFT finished it. No distortion of lower symmetry was looked for, except any that an order of spins or orbitals brings, so the crystal may be unstable against one.", "The hull is built from a list of measured and predicted phases of these elements, in the same method. Most of those were relaxed by a learned potential and then loosely by DFT, which in a few left the potential's cell as it was.", "The energies of the metals with a U, and of O₂, F₂ and Cl₂, each have a shift that is fitted to measured formation enthalpies.", "In our tests on fluorides of Cr and Co, the method favoured the metal's higher valence by about 0.2 eV per metal atom, which bears on the energy above the hull.", "The formation energy is relative to tetragonal In, V's fitted energy and F₂'s fitted energy.", "Our list of phases has no other structure of this formula, so none was compared.", "In our tests on five chlorides and bromides, the gap in r²SCAN with a U was up to 1.5 eV too narrow. We have tested no fluoride, whose gap may be several eV too narrow.", "r²SCAN+U can choose the wrong magnetic order, or give one to a crystal that really has none."], "caution": "Some of these results are doubtful; see the notes after them.", "structure": {"cell": {"a": 8.011}, "sites": [["In", "4a", 0, 0, 0], ["V", "4b", 0.5, 0.5, 0.5], ["F", "24e", 0.258, 0, 0]], "relaxed_in": "r²SCAN+U (U = 1 eV on V)", "before_relaxation": {"source": "a calculated one from the Alexandria database", "space_group": "Fm-3m", "cell": {"a": 8.132}, "sites": [["In", "4a", 0, 0, 0], ["V", "4b", 0.5, 0.5, 0.5], ["F", "24e", 0.2575, 0, 0]]}}, "values": {"formation_energy_eV_per_atom": -2.982, "energy_above_hull_meV_per_atom": 24, "band_gap_eV": 1.82, "gap_is_direct": false, "least_direct_gap_eV": 1.91, "density_g_per_cm3": 3.61, "volume_Å3_per_atom": 16.06, "magnetic_order": "ferromagnetic", "kind_of_order_is_decided_in_this_method": false, "net_moment_μB_per_formula_unit": 2.0, "dimensions_of_bonding": 3, "is_polar": false, "nearest_neighbours_Å": {"V–F": 1.94, "In–F": 2.07}, "neighbours": {"In": "6 F at 2.07 Å [InF₆ octahedron]", "V": "6 F at 1.94 Å [VF₆ octahedron]", "F": "1 V at 1.94 Å and 1 In at 2.07 Å (V–F–In 180°)"}, "lowest_mixture_of_other_formulas": [{"formula": "InF3", "space_group": "R-3c", "share_of_atoms": 0.5, "formation_energy_eV_per_atom": -2.82, "structure_is_from": "the Materials Project"}, {"formula": "VF3", "space_group": "R-3c", "share_of_atoms": 0.5, "formation_energy_eV_per_atom": -3.192}], "energy_above_that_mixture_meV_per_atom": 24}, "notes_on_the_results": {"notes": ["The lowest orders that were compared lie within 1 meV per magnetic atom of each other, so in this method the crystal would order only below about 10 K, if at all, unless other pairs of spins couple more strongly.", "Through its 6 F, In shares corners with 6 V. Through its 6 F, V shares corners with 6 In.", "The magnetic order is undecided, since the lowest states are too close to rank with confidence.", "The gap depends on the order: in r²SCAN+U and on the same k-points, another state, with opposed spins and no net moment, has a gap that is 0.10 eV wider.", "Occupations of the d shells' natural orbitals, out of 1 for each spin, with U = 1 eV on V: V, majority 0.99 × 2, 0.19 × 2, 0.11 and minority 0.17 × 2, 0.09, 0.07 × 2.", "The electrons with a U may settle in several states, and this is the lowest that a search found in this cell. The orbitals with a U have less symmetry than the starting structure, and the atoms were free to follow.", "The band gap is indirect, from X to L. Both edges of the gap belong to the majority spin. The least direct gap within one spin lies at X."]}, "run_times": {"relaxation_and_ground_state": ["The learned potential PET-OMat, first guess at the structure, which DFT may not use (8 atoms): 9 s on 4 vCPUs (AMD EPYC).", "r²SCAN+U single point, 2 runs (8 atoms, 4×4×4 k-mesh): 6 s (light settings) and 8 s (spin-polarised) on 4 vCPUs (AMD EPYC).", "r²SCAN+U search for the lowest filling of the orbitals, 3 runs (8 atoms, 3×3×3 k-mesh, spin-polarised, light settings): 5 to 21 s each on 4 vCPUs (AMD EPYC), summing to 40 s.", "r²SCAN+U single point, 10 runs (spin-polarised): from 7 s (8 atoms, 4×4×4 k-mesh) to 13 s (16 atoms, 32 k-points, light settings) on 4 vCPUs (AMD EPYC), summing to 91 s.", "r²SCAN+U relaxation, 3 runs (8 atoms, 4×4×4 k-mesh, spin-polarised): from 13 s (6 steps) to 14 s (5 steps) on 4 vCPUs (AMD EPYC), summing to 41 s.", "r²SCAN+U relaxation, 3 runs (spin-polarised, 2 steps): from 9 s (8 atoms, 7×7×7 k-mesh) to 16 s (16 atoms, 200 k-points) on 16 vCPUs (AMD EPYC), summing to 35 s.", "r²SCAN+U single point with band energies (8 atoms, 400 k-points, bands at 60 k-points, spin-polarised): 9 s on 16 vCPUs (AMD EPYC).", "r²SCAN+U single point with band energies (8 atoms, 400 k-points, bands at 18 k-points, spin-polarised): 15 s on 4 vCPUs (AMD EPYC).", "Together these used 26 vCPU-minutes."]}}